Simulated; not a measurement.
{"formula": "Ce2EuSi2S8", "space_group": "Cc", "property": "electric field gradients and quadrupole couplings", "method": {"name": "r²SCAN", "program": "dft", "known_error": "In our tests on 74 crystals, none a known magnet or with a U, 83 quadrupole couplings lay typically 10% from the measured ones, but small ones can be far off, and in four salts with nearly degenerate d orbitals Fe's Mössbauer splittings were mostly 1.6 to 3 times too large."}, "notes": ["The gradients are for atoms at rest. Vzz is the tensor's principal value of largest size. A coupling is the size of eQVzz/h, for the isotope's tabulated quadrupole moment Q (Stone, IAEA, INDC(NDS)-0833, 2021). A site's number counts its element's sites in the structure's order.", "Spin–orbit coupling is left out, which can move the gradients at and beside Ce and Eu. In our tests it moved some heavy elements' by next to nothing, and Bi's in Bi₂Se₃ by over half.", "We haven't compared a gradient at Eu with measurement, so the known error doesn't cover it.", "The gradients are those of the magnetic state, whose order, uneven filling of the orbitals or slight distortion can give a site a gradient or an asymmetry that the structure's symmetry forbids. Where it makes a site's atoms differ, the largest is given. An NQR line leaves out the hyperfine field of that order, which would split it.", "The remaining notes are on the crystal's structure and ground state.", "r²SCAN leaves the 4f electron of trivalent Ce at the Fermi level, which can make an insulator a metal. A partly filled 4f shell has several states in r²SCAN, and a calculation can end in one that is up to 0.1 eV per atom above the lowest. r²SCAN can make the volume of a compound of divalent Eu 5% too small.", "r²SCAN puts europium's filled 4f states too high, so the real gap may be much wider than r²SCAN's.", "r²SCAN can choose the wrong magnetic order, or give one to a crystal that really has none."], "structure": {"cell": {"a": 15.604, "b": 9.088, "c": 10.298, "beta": 119.71}, "sites": [["Ce", "4a", 0, 0.0628, 0], ["Ce", "4a", 0.1561, 0.4056, 0.5034], ["Eu", "4a", 0.3368, 0.0834, 0.0082], ["Si", "4a", 0.0897, 0.2556, 0.7754], ["Si", "4a", 0.4099, 0.2567, 0.7319], ["S", "4a", 0.0549, 0.1585, 0.3091], ["S", "4a", 0.0866, 0.4757, 0.7043], ["S", "4a", 0.1639, 0.1251, 0.6904], ["S", "4a", 0.1648, 0.2532, 0.014], ["S", "4a", 0.3312, 0.2581, 0.4933], ["S", "4a", 0.3324, 0.3955, 0.8039], ["S", "4a", 0.425, 0.0437, 0.8206], ["S", "4a", 0.4466, 0.331, 0.1941]], "relaxed_in": "r²SCAN", "starting_structure": "a guess, made by putting other elements into another crystal's structure, and relaxing or resizing it with learned potentials"}, "values": {"sites": {"Ce1": {"Vzz_1e21_V_per_m2": null}, "Ce2": {"Vzz_1e21_V_per_m2": null}, "Eu": {"Vzz_1e21_V_per_m2": -9.75, "asymmetry": 0.45, "isotope": "151Eu", "quadrupole_coupling_size_MHz": 213, "highest_NQR_line_MHz": 61.6}, "Si1": {"Vzz_1e21_V_per_m2": -0.59, "asymmetry": 0.25}, "Si2": {"Vzz_1e21_V_per_m2": -0.86, "asymmetry": 0.66}, "S1": {"Vzz_1e21_V_per_m2": 8.6, "asymmetry": 0.3, "Vzz_axis": "towards a neighbouring Si", "isotope": "33S", "quadrupole_coupling_size_MHz": 14.4, "highest_NQR_line_MHz": 7.32}, "S2": {"Vzz_1e21_V_per_m2": 9.39, "asymmetry": 0.33, "Vzz_axis": "towards a neighbouring Si", "isotope": "33S", "quadrupole_coupling_size_MHz": 15.8, "highest_NQR_line_MHz": 8.02}, "S3": {"Vzz_1e21_V_per_m2": 8.98, "asymmetry": 0.24, "Vzz_axis": "towards a neighbouring Si", "isotope": "33S", "quadrupole_coupling_size_MHz": 15.1, "highest_NQR_line_MHz": 7.61}, "S4": {"Vzz_1e21_V_per_m2": 7.89, "asymmetry": 0.17, "Vzz_axis": "towards a neighbouring Si", "isotope": "33S", "quadrupole_coupling_size_MHz": 13.2, "highest_NQR_line_MHz": 6.66}, "S5": {"Vzz_1e21_V_per_m2": 7.96, "asymmetry": 0.22, "Vzz_axis": "towards a neighbouring Si", "isotope": "33S", "quadrupole_coupling_size_MHz": 13.4, "highest_NQR_line_MHz": 6.73}, "S6": {"Vzz_1e21_V_per_m2": 9.26, "asymmetry": 0.37, "Vzz_axis": "towards a neighbouring Si", "isotope": "33S", "quadrupole_coupling_size_MHz": 15.5, "highest_NQR_line_MHz": 7.95}, "S7": {"Vzz_1e21_V_per_m2": 9.72, "asymmetry": 0.36, "Vzz_axis": "towards a neighbouring Si", "isotope": "33S", "quadrupole_coupling_size_MHz": 16.3, "highest_NQR_line_MHz": 8.33}, "S8": {"Vzz_1e21_V_per_m2": 9.03, "asymmetry": 0.32, "Vzz_axis": "towards a neighbouring Si", "isotope": "33S", "quadrupole_coupling_size_MHz": 15.2, "highest_NQR_line_MHz": 7.71}}}, "ground_state": {"method": "r²SCAN", "program": "dft", "energy_above_hull_meV_per_atom": 0, "magnetic_order": "ferromagnetic"}, "notes_on_the_results": {"notes": ["In 10²¹ V/m², Vzz comes out as −9.46 (asymmetry 0.68) at Ce1 and −10.9 (asymmetry 0.67) at Ce2. That isn't given as a value, since the f shell may be partly filled, and this calculation can't be relied on for which of its orbitals are filled.", "By Löwdin's projections, S2's p orbital along the axis of Vzz holds 1.38 electrons, and the two across it 1.64 each on average; S6's p orbital along the axis of Vzz holds 1.38 electrons, and the two across it 1.65 each on average; S7's p orbital along the axis of Vzz holds 1.37 electrons, and the two across it 1.66 each on average. These counts move charge from anions to cations, so they compare only between sites with like neighbours, and to about 0.03 electron. In our tests such counts followed large changes of a gradient, but not always those of about 10%."]}, "run_times": {"this_property": ["r²SCAN single point with electric field gradients (26 atoms, 144 k-points, spin-polarised): 22 min on 32 vCPUs (Intel Xeon).", "r²SCAN single point (26 atoms, 144 k-points, spin-polarised): 31 min on 32 vCPUs (Intel Xeon).", "Together these used 28 vCPU-hours."]}}